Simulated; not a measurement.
{"formula": "K2Na(CO3)(HCO3)·2H2O", "space_group": "Pnma", "property": "orbital make-up of the electronic states", "method": {"name": "r²SCAN+rVV10, with Löwdin's projections of the states", "program": "our DFT code", "known_error": "In our tests on 61 crystals, our DFT code and VASP agreed within 0.05 eV on a centre and 1 point on a share nine times in ten, but another choice of orbitals often changes a share by 10 to 60% of itself, and typically moves a centre by 0.1 eV, or by 0.3 for an early metal's d and 0.7 for a metal's p."}, "notes": ["Our DFT code projects the states on free atoms' orbitals, made orthogonal by Löwdin's method, and our own script averages over energy, so counts and shares are approximate.", "A shell's centre is the mean energy of the middle 80% of its filled states, over all its element's atoms, and its marks are the means around their 10% and 90% points. Its count includes its share of the bonds, so a formally empty shell has one too.", "What a shell has below the lowest energy that is counted, as in the 2s bands of N, O and F, is left out, so its count can be short.", "Energies are from the valence-band top, and states are counted down to −12 eV, or −17 for K 3p. A shell may have gaps between its marks, so its centre is a mean and needn't be a level. Weight in a distant band can pull a mark far out, and the centre too.", "The shares of the highest filled and the lowest empty state are means over any states that are degenerate with them. Those within 0.3 eV can differ, since a flatter band nearby can outweigh that state.", "The remaining notes are on the crystal's structure and ground state.", "The gap in r²SCAN+rVV10 is typically 20 to 30% too narrow, by our tests."], "caution": "Some of these results are doubtful; see the notes after them.", "structure": {"cell": {"a": 9.144, "b": 7.772, "c": 11.396}, "sites": [["K", "8d", 0.1984, 0.0115, 0.1174], ["Na", "4c", 0.4667, 0.25, 0.8376], ["H", "4c", 0.4983, 0.25, 0.5346], ["H", "8d", 0.0388, 0.622, 0.703], ["H", "8d", 0.0966, 0.113, 0.3804], ["C", "4c", 0.1668, 0.25, 0.8572], ["C", "4c", 0.3415, 0.25, 0.3748], ["O", "4c", 0.0202, 0.25, 0.8739], ["O", "4c", 0.2085, 0.25, 0.7517], ["O", "4c", 0.234, 0.25, 0.4476], ["O", "4c", 0.249, 0.25, 0.9458], ["O", "4c", 0.32, 0.25, 0.2633], ["O", "4c", 0.4751, 0.25, 0.4127], ["O", "8d", 0.0241, 0.0414, 0.34]], "relaxed_in": "r²SCAN+rVV10", "starting_structure": "a calculated one from the Materials Project"}, "values": {"filled_shells": {"K 3p": {"electrons_per_atom": 6.0, "centre_eV": -11.53, "lower_mark_eV": -11.6, "upper_mark_eV": -11.4}, "H 1s": {"electrons_per_atom": 0.4, "centre_eV": -7.27, "lower_mark_eV": -9.3, "upper_mark_eV": -4.0}, "C 2p": {"electrons_per_atom": 1.4, "centre_eV": -5.71, "lower_mark_eV": -7.4, "upper_mark_eV": -5.0}, "O 2p": {"electrons_per_atom": 4.9, "centre_eV": -3.24, "lower_mark_eV": -7.4, "upper_mark_eV": -0.8}}, "shares_within_0.3_eV_of_the_valence_band_top_percent": {"O 2p": 99, "the rest": 1}, "shares_within_0.3_eV_of_the_conduction_band_bottom_percent": {"H 1s": 6, "O 2p": 2, "the rest": 93}, "shares_of_the_highest_filled_state_percent": {"O 2p": 99, "the rest": 1}, "shares_of_the_lowest_empty_state_percent": {"H 1s": 5, "O 2p": 1, "the rest": 94}}, "ground_state": {"method": "r²SCAN+rVV10", "program": "our DFT code", "energy_above_hull_meV_per_atom": 2, "magnetic_order": "none"}, "notes_on_the_results": {"notes": ["The highest energy at which K 3p holds most of the states is −11.32 eV, and the next band begins 1.80 eV above that.", "The rest of the states lies in shells that aren't named, such as most elements' outer s, or in no orbital, as between the atoms. At the conduction-band bottom it is so large that the named shells are a poor description. Most metals' empty p shells aren't projected on, so their neighbours' counts and shares take in part of that weight."]}, "run_times": {"this_property": ["Our DFT code, r²SCAN+rVV10 single point with density of states (72 atoms, 36 k-points, 210-point k-mesh for the density of states): 1.8 min on 16 vCPUs (AMD EPYC)."]}}